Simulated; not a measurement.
{"formula": "MoRh4", "space_group": "I4/m", "property": "Bader charges", "method": {"name": "r²SCAN, with Bader's analysis of the density", "program": "our DFT code", "known_error": "In our tests on over 100 crystals, our DFT code's and VASP's mean charges of an element differed by 0.01 e in the median, and by about 0.3 e at most, in perchlorates, where our DFT code's match a calculation with all the electrons."}, "notes": ["A Bader charge is not an oxidation state: in a salt it's usually smaller, and in an alloy it also counts how the atoms share the space.", "Our own script averages the atoms' charges, and gives any maximum of the density on a bond between two like atoms of a non-metal or metalloid to those atoms.", "Electrons between the atoms, as in an electride, count as an atom's unless the density has a maximum there."], "values": {"mean_charges_e": {"Mo": 1.0, "Rh": -0.25}, "mean_basin_volumes_Å3": {"Mo": 12.6, "Rh": 14.4}}, "structure": {"cell": {"a": 6.045, "c": 3.836}, "sites": [["Mo", "2a", 0, 0, 0], ["Rh", "8h", 0.2024, 0.3962, 0]], "relaxed_in": "r²SCAN", "starting_structure": "a calculated one from the Alexandria database"}, "ground_state": {"method": "r²SCAN", "program": "our DFT code", "energy_above_hull_meV_per_atom": 76, "magnetic_order": "none"}, "run_times": {"this_property": ["Our DFT code, r²SCAN single point with Bader charges (5 atoms, 1,215 k-points): 12 s on 4 vCPUs (AMD EPYC)."]}}